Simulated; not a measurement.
{"formula": "MnAg4Au5", "space_group": "P4/mmm", "property": "Mössbauer parameters", "of": {"nucleus": "197Au"}, "method": {"name": "r²SCAN", "program": "dft", "known_error": "Those of linear gold(I) were 11 to 38% too small, and those of square-planar gold(III) up to 1.9 mm/s off, most of all where the measured one is near zero. These runs use the DFT code's usual PAW data, as the ground state did."}, "notes": ["The hyperfine field rests on the calculated magnetic order, leaves out its orbital and dipolar parts, which can be as large, and isn't given as a value. It has hardly been tested at this nucleus, and may be several times off.", "Spin–orbit coupling is left out, which can move the gradients at and beside Au. In our tests it moved some heavy elements' by next to nothing, and Bi's in Bi₂Se₃ by over half.", "The gradients are those of the magnetic state, whose order, uneven filling of the orbitals or slight distortion can give a site a gradient or an asymmetry that the structure's symmetry forbids.", "The remaining notes are on the crystal's structure and ground state.", "r²SCAN can give a metal moments that are too large, or that the real one lacks, and can choose the wrong order."], "caution": "Some of these results are doubtful; see the notes after them.", "structure": {"cell": {"a": 3.436, "c": 14.712}, "sites": [["Mn", "1a", 0, 0, 0], ["Ag", "2g", 0, 0, 0.1986], ["Ag", "2g", 0, 0, 0.3995], ["Au", "1d", 0.5, 0.5, 0.5], ["Au", "2h", 0.5, 0.5, 0.0961], ["Au", "2h", 0.5, 0.5, 0.2988]], "relaxed_in": "r²SCAN", "starting_structure": "a calculated one from the Alexandria database"}, "values": {"sites": {"Au1": {"isomer_shift_mm_per_s": null, "quadrupole_splitting_mm_per_s": -0.73, "Vzz_1e21_V_per_m2": -6.9, "asymmetry": 0, "Vzz_axis": "along c (towards a neighbouring Au)", "contact_hyperfine_field_T": null}, "Au2": {"isomer_shift_mm_per_s": null, "quadrupole_splitting_mm_per_s": -1.27, "Vzz_1e21_V_per_m2": -12.0, "asymmetry": 0, "Vzz_axis": "along c (towards a neighbouring Au)", "contact_hyperfine_field_T": null}, "Au3": {"isomer_shift_mm_per_s": null, "quadrupole_splitting_mm_per_s": -0.66, "Vzz_1e21_V_per_m2": -6.23, "asymmetry": 0, "Vzz_axis": "along c (towards a neighbouring Au)", "contact_hyperfine_field_T": null}}}, "ground_state": {"method": "r²SCAN", "program": "dft", "energy_above_hull_meV_per_atom": 37, "magnetic_order": "antiferromagnetic"}, "notes_on_the_results": {"notes": ["The parameters are for atoms at rest. Velocities are for the γ ray of 77.3 keV. The splitting has the sign of eQVzz, for the ground level's tabulated quadrupole moment Q of +547 mb (Stone, IAEA, INDC(NDS)-0833, 2021). A site's number counts its element's sites in the structure's order.", "At Au1 the isomer shift comes out as +0.80 mm/s.", "At Au1, a coarser mesh of k-points changes the quadrupole splitting by 0.06 mm/s.", "At Au1 the calculation gives a contact hyperfine field of zero.", "At Au2 the isomer shift comes out as +2.30 mm/s.", "At Au2 the calculation gives a contact hyperfine field of size 149.5 T.", "At Au3 the isomer shift comes out as +0.93 mm/s.", "At Au3, a coarser mesh of k-points changes the quadrupole splitting by 0.05 mm/s.", "At Au3 the calculation gives a contact hyperfine field of size 3.8 T.", "By Löwdin's projections in the DFT code, Au1's d orbitals hold 9.81 electrons, and dxy + dx²−y² − (dxz + dyz)/2 − dz² is +0.02, with z along the axis of Vzz; Au2's d orbitals hold 9.75 electrons, and dxy + dx²−y² − (dxz + dyz)/2 − dz² is +0.02, with z along the axis of Vzz; Au3's d orbitals hold 9.81 electrons, and dxy + dx²−y² − (dxz + dyz)/2 − dz² is +0.02, with z along the axis of Vzz. These counts move charge from anions to cations, so they compare only between sites with like neighbours, and to about 0.03 electron. A positive imbalance makes Vzz more positive, but uneven p orbitals, which aren't counted, often outweigh it.", "The isomer shift is against a source in Pt, from the density at the nucleus by a straight line that is fitted to the measured shifts of 12 sites. It misses those by nearly a fifth of their range, so the shift isn't given as a value.", "The remaining notes are on the crystal's structure and ground state.", "Started from a learned potential's guess instead, DFT relaxes the crystal into another form, with space group P4/mmm and 17.19 Å³ per atom, which is 22 meV per atom lower, and which the energy above the hull doesn't count."]}, "run_times": {"this_property": ["r²SCAN single point with electric field gradients (20 atoms, 676 k-points, spin-polarised): 5.8 min on 16 vCPUs (Intel Xeon).", "r²SCAN single point with electric field gradients on a coarser k-mesh as a check (20 atoms, 256 k-points, spin-polarised): 4.8 min on 4 vCPUs (Intel Xeon).", "r²SCAN single point (20 atoms, 256 k-points, spin-polarised): 62 s on 16 vCPUs (Intel Xeon).", "Together these used 2.1 vCPU-hours."]}}